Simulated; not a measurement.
{"formula": "HfCu4Ag", "space_group": "F-43m", "property": "Bader charges", "method": {"name": "r²SCAN, with Bader's analysis of the density", "program": "our DFT code", "known_error": "In our tests on over 100 crystals, our DFT code's and VASP's mean charges of an element differed by 0.01 e in the median, and by about 0.3 e at most, in perchlorates, where our DFT code's match a calculation with all the electrons."}, "notes": ["A Bader charge is not an oxidation state: in a salt it's usually smaller, and in an alloy it also counts how the atoms share the space.", "Our own script averages the atoms' charges, and gives any maximum of the density on a bond between two like atoms of a non-metal or metalloid to those atoms.", "Electrons between the atoms, as in an electride, count as an atom's unless the density has a maximum there.", "The values leave out spin–orbit coupling."], "values": {"mean_charges_e": {"Hf": 1.71, "Cu": -0.32, "Ag": -0.42}, "mean_basin_volumes_Å3": {"Hf": 13.7, "Cu": 12.7, "Ag": 17.6}}, "structure": {"cell": {"a": 6.903}, "sites": [["Hf", "4a", 0, 0, 0], ["Cu", "16e", 0.6246, 0.6246, 0.6246], ["Ag", "4c", 0.25, 0.25, 0.25]], "relaxed_in": "r²SCAN", "starting_structure": "a calculated one from the Open Quantum Materials Database"}, "ground_state": {"method": "r²SCAN", "program": "our DFT code", "energy_above_hull_meV_per_atom": 0, "magnetic_order": "none"}, "run_times": {"this_property": ["Our DFT code, r²SCAN single point with Bader charges (6 atoms, 10×10×10 k-mesh): 14 s on 4 vCPUs (AMD EPYC)."]}}